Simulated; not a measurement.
{"formula": "Sr3Mg2Au4Ga2", "space_group": "P-3m1", "property": "relaxed structure and formation energy", "method": {"name": "r²SCAN", "program": "our DFT code", "known_error": "On alloys and other crystals with few anions or none in our tests, it missed measured formation enthalpies by 0.05 eV per atom and volumes by 1.5% on average. Its competing phases and elements may have used any of our builds. Put on one zero, their energies agreed within 0.13 meV per atom in nine of ten, but about one magnetic run in fifty ended in another state."}, "notes": ["A learned potential took the relaxation's first steps, and DFT finished it. No distortion of lower symmetry was looked for, except any that an order of spins or orbitals brings, so the crystal may be unstable against one.", "The values with spin–orbit coupling rest on a further run, with no atom moved. All the others leave it out. In our tests on six compounds, our DFT code and VASP differed by 0.01 eV per atom on average in the coupling's effect on the formation energy.", "The hull is built from a list of measured and predicted phases of these elements, in the same method. Most of those were relaxed by a learned potential and then loosely by DFT, which in a few left the potential's cell as it was.", "In our tests the cohesive energies of 22 transition metals missed by 0.4 eV per atom on average, and a compound carries its elements' errors in proportion.", "The states at the Fermi level are averaged over about 0.1 eV.", "A label such as Sr1 counts that element's sites, in the structure's order.", "The formation energy is relative to fcc Sr (ferromagnetic in r²SCAN, unlike the real metal; the moments lower that metal by about 8 meV per Sr atom), hcp Mg, fcc Au and α-Ga.", "Our list of phases has no other structure of this formula, so none was compared."], "structure": {"cell": {"a": 4.524, "c": 15.881}, "sites": [["Sr", "1a", 0, 0, 0], ["Sr", "2c", 0, 0, 0.2671], ["Mg", "2d", "1/3", "2/3", 0.4396], ["Au", "2d", "1/3", "2/3", 0.1326], ["Au", "2d", "1/3", "2/3", 0.6115], ["Ga", "2d", "1/3", "2/3", 0.8653]], "relaxed_in": "r²SCAN", "before_relaxation": {"source": "a calculated one from the Alexandria database", "space_group": "P-3m1", "cell": {"a": 4.548, "c": 16.18}, "sites": [["Sr", "1a", 0, 0, 0], ["Sr", "2c", 0, 0, 0.2673], ["Mg", "2d", "1/3", "2/3", 0.4399], ["Au", "2d", "1/3", "2/3", 0.1323], ["Au", "2d", "1/3", "2/3", 0.6117], ["Ga", "2d", "1/3", "2/3", 0.8665]]}}, "values": {"formation_energy_eV_per_atom": -0.637, "energy_above_hull_meV_per_atom": 61, "cohesive_energy_eV_per_atom": 3.2, "band_gap_eV": 0.0, "states_at_fermi_level_per_eV_per_atom": 0.54, "unenhanced_sommerfeld_coefficient_mJ_per_K2_per_mol_of_atoms": 1.28, "density_g_per_cm3": 7.31, "volume_Å3_per_atom": 25.59, "magnetic_order": "none", "formation_energy_with_spin_orbit_eV_per_atom": -0.649, "band_gap_with_spin_orbit_eV": 0.0, "states_at_fermi_level_with_spin_orbit_per_eV_per_atom": 0.53, "dimensions_of_bonding": 3, "is_polar": false, "nearest_neighbours_Å": {"Au–Ga": 2.61, "Mg–Au": 2.73, "Sr–Au": 3.25}, "neighbours": {"Sr1": "6 Au at 3.35 Å and 6 Ga at 3.38 Å", "Sr2": "6 Au (3 at 3.25 and 3 at 3.37 Å), 3 Ga at 3.35 Å and 3 Mg at 3.79 Å", "Mg": "4 Au (1 at 2.73 and 3 at 2.74 Å), 3 Mg at 3.24 Å and 3 Sr at 3.79 Å", "Au1": "3 Ga at 2.61 Å and 6 Sr (3 at 3.35 and 3 at 3.37 Å)", "Au2": "4 Mg (1 at 2.73 and 3 at 2.74 Å) and 3 Sr at 3.25 Å", "Ga": "3 Au at 2.61 Å and 6 Sr (3 at 3.35 and 3 at 3.38 Å)"}, "lowest_mixture_of_other_formulas": [{"formula": "SrAuGa", "space_group": "Imm2", "share_of_atoms": 0.545, "formation_energy_eV_per_atom": -0.726, "structure_is_from": "OQMD"}, {"formula": "SrMg2Au2", "space_group": "I4/mmm", "share_of_atoms": 0.455, "formation_energy_eV_per_atom": -0.664, "structure_is_from": "OQMD"}], "energy_above_that_mixture_meV_per_atom": 61}, "notes_on_the_results": {"notes": ["No lower state came from starting with parallel spins."]}, "run_times": {"relaxation_and_ground_state": ["The learned potential PET-MAD, first guess at the structure, which DFT may not use (11 atoms): 15 s on 4 vCPUs (AMD EPYC).", "Our DFT code, r²SCAN single point, 5 runs (11 atoms): from 12 s (144 k-points, light settings) to 31 s (450 k-points) on 4 vCPUs (AMD EPYC), summing to 1.9 min.", "Our DFT code, r²SCAN relaxation (11 atoms, 192 k-points, 5 steps): 16 s on 16 vCPUs (Intel Xeon).", "Our DFT code, r²SCAN single point with band energies (11 atoms, 225 k-points, bands at 115 k-points): 14 s on 16 vCPUs (AMD EPYC).", "Our DFT code, r²SCAN single point with density of states (11 atoms, 98 k-points, 784-point k-mesh for the density of states): 10 s on 16 vCPUs (AMD EPYC).", "Our DFT code, r²SCAN+SOC single point with density of states (11 atoms, 98 k-points, 784-point k-mesh for the density of states): 26 s on 16 vCPUs (AMD EPYC).", "Together these used 26 vCPU-minutes."]}}